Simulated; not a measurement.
{"formula": "FeNi12Rh5", "space_group": "Cmmm", "property": "magnetic ground state among collinear orders", "method": {"name": "r²SCAN", "program": "dft", "known_error": "On metals of V to Ni other than oxides and halides in our tests, it told rightly whether a magnet has a net moment or is an antiferromagnet in 82 of 96, made strong magnets' net moments 14% too large on average, and gave moments to 13 of 22 that have no magnetic order. Its competing phases and elements may have used any of our builds. Put on one zero, their energies agreed within 0.13 meV per atom in nine of ten, but about one magnetic run in fifty ended in another state."}, "notes": ["The moments are spins alone, and a site's is that within a sphere whose radius is about 0.4 of its atom's shortest bond.", "A label such as Ni1 counts that element's sites, in the structure's order.", "Moments that are too large can reverse the polarisation's sign, as they do in iron.", "r²SCAN puts the magnetic metals Cr, Fe and Co too low in energy beside many of their compounds, so one that has been made can seem unstable, most of all where that element is among its competing phases.", "In our tests r²SCAN made most magnetic metals' net moments too large, a few by over half. A weak moment can be several times too large, and even a large one may not be real."], "caution": "Some of these results are doubtful; see the notes after them.", "structure": {"cell": {"a": 10.673, "b": 10.867, "c": 3.632}, "sites": [["Fe", "2a", 0, 0, 0], ["Ni", "4g", 0.3303, 0, 0], ["Ni", "4h", 0.1729, 0, 0.5], ["Ni", "8p", 0.1711, 0.1647, 0], ["Ni", "8q", 0.1708, 0.3321, 0.5], ["Rh", "2c", 0.5, 0, 0.5], ["Rh", "4i", 0, 0.331, 0], ["Rh", "4j", 0, 0.1592, 0.5]], "relaxed_in": "r²SCAN", "starting_structure": "a calculated one from the Alexandria database"}, "values": {"magnetic_order": "ferromagnetic", "kind_of_order_is_decided_in_this_method": true, "net_moment_μB_per_formula_unit": 16.79, "magnetisation_T": 0.93, "site_moments_μB": {"Fe": 3.2, "Ni1": 0.9, "Ni2": 0.87, "Ni3": 0.86, "Ni4": 0.9, "Rh1": 0.86, "Rh2": 0.84, "Rh3": 0.8}, "spin_polarisation_at_fermi_level_percent": -63, "list_of_orders": [{"order": "parallel spins", "energy_meV_per_magnetic_atom": 0}, {"order": "spins opposed in none of the Fe–Fe pairs at 3.63 Å and half at 7.62 Å", "energy_meV_per_magnetic_atom": 58}, {"order": "spins opposed in half of the Fe–Fe pairs at 3.63 Å and none at 7.62 Å", "energy_meV_per_magnetic_atom": 64}, {"order": "parallel spins on Fe with Ni1, Ni2, Ni3, Ni4, Rh1 and Rh2 opposed", "energy_meV_per_magnetic_atom": 65}, {"order": "spins opposed in all of the Fe–Fe pairs at 3.63 Å and none at 7.62 Å", "energy_meV_per_magnetic_atom": 117}]}, "ground_state": {"method": "r²SCAN", "program": "dft", "energy_above_hull_meV_per_atom": 24}, "notes_on_the_results": {"notes": ["By their coarse meshes of k-points, the list's energies can be several meV off.", "The polarisation is averaged over about 0.1 eV, and is negative since it favours the minority spin.", "This is the lowest state found from nine collinear starts. The list's distances and energies, per Fe or Ni atom, are from rougher runs with fewer k-points, on the structure relaxed from parallel spins. With the two compared states relaxed and with the full k-points, the best other state lies 56 meV per Fe or Ni atom higher. The list leaves out further states, from +78 up.", "The ground state leaves out spin–orbit coupling, which is strong on Rh, and can change or remove the moments, and with them the order and any gap."]}}